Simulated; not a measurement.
{"formula": "Cu10ZnFe4Sn5S20", "space_group": "I-42m", "property": "Mössbauer parameters", "of": {"nucleus": "119Sn"}, "method": {"name": "r²SCAN", "program": "dft", "known_error": "In our tests its isomer shifts missed 27 measured ones by 0.12 mm/s on average, and its splittings were typically a quarter off, and too large for tin(II)."}, "notes": ["The parameters are for atoms at rest. Velocities are for the γ ray of 23.87 keV. The splitting has the sign of eQVzz, for the excited level's tabulated quadrupole moment Q of −132 mb (Stone, IAEA, INDC(NDS)-0833, 2021). A site's number counts its element's sites in the structure's order.", "The hyperfine field rests on the calculated magnetic order, leaves out its orbital and dipolar parts, and isn't given as a value. At Sb in Pd₂MnSb it was 15% too large (Phys. Rev. C 13, OSTI 7362589).", "The isomer shift is against CaSnO₃ or SnO₂, from the density at the nucleus by a straight line that is fitted to the measured shifts of 27 sites. How well it ranks similar crystals hasn't been tested.", "Spin–orbit coupling is left out, which can move the gradients at and beside Sn. In our tests it moved some heavy elements' by next to nothing, and Bi's in Bi₂Se₃ by over half.", "The gradients are those of the magnetic state, whose order, uneven filling of the orbitals or slight distortion can give a site a gradient or an asymmetry that the structure's symmetry forbids.", "A range runs over a site's atoms, which the magnetic state makes differ.", "The remaining notes are on the crystal's structure and ground state.", "r²SCAN can choose the wrong magnetic order, or give one to a crystal that really has none."], "caution": "The crystal's structure or ground state is in some doubt; see the notes after the results.", "structure": {"cell": {"a": 5.439, "c": 53.36}, "sites": [["Cu", "4d", 0, 0.5, 0.25], ["Cu", "8h", 0, 0.5, 0.0505], ["Cu", "8h", 0, 0.5, 0.1502], ["Zn", "2a", 0, 0, 0], ["Fe", "4e", 0, 0, 0.2001], ["Fe", "4e", 0, 0, 0.3997], ["Sn", "2b", 0, 0, 0.5], ["Sn", "4e", 0, 0, 0.1004], ["Sn", "4e", 0, 0, 0.2999], ["S", "8i", 0.2389, 0.2389, 0.1737], ["S", "8i", 0.239, 0.239, 0.7735], ["S", "8i", 0.2387, 0.2387, 0.3733], ["S", "8i", 0.2396, 0.2396, 0.5739], ["S", "8i", 0.2424, 0.2424, 0.9732]], "relaxed_in": "r²SCAN", "starting_structure": "a calculated one from the Materials Project"}, "values": {"sites": {"Sn1": {"isomer_shift_mm_per_s": 1.64, "quadrupole_splitting_mm_per_s": -0.17, "Vzz_1e21_V_per_m2": 2.04, "asymmetry": 0.01, "Vzz_axis": "along c", "contact_hyperfine_field_T": null}, "Sn2": {"isomer_shift_mm_per_s": 1.79, "quadrupole_splitting_mm_per_s": -0.09, "Vzz_1e21_V_per_m2": 1.05, "asymmetry": {"from": 0.21, "to": 0.23}, "Vzz_axis": "along c", "contact_hyperfine_field_T": null}, "Sn3": {"isomer_shift_mm_per_s": 1.79, "quadrupole_splitting_mm_per_s": -0.08, "Vzz_1e21_V_per_m2": 1.02, "asymmetry": {"from": 0.01, "to": 0.09}, "Vzz_axis": "along c", "contact_hyperfine_field_T": null}}, "mean_isomer_shift_mm_per_s": 1.76}, "ground_state": {"method": "r²SCAN", "program": "dft", "energy_above_hull_meV_per_atom": 17, "magnetic_order": "antiferromagnetic"}, "notes_on_the_results": {"notes": ["At Sn1 the calculation gives a contact hyperfine field of size 0.1 T.", "At Sn2 the calculation gives a contact hyperfine field of size 2.4 T.", "At Sn3 the calculation gives a contact hyperfine field of size 0.0 to 6.6 T.", "By Löwdin's projections, Sn1's valence shell holds 1.25 s and 1.95 p electrons, of which the p orbital along the axis of Vzz holds 0.63 electrons, and the two across it 0.66 each on average; Sn2's valence shell holds 1.29 s and 1.96 p electrons, of which the p orbital along the axis of Vzz holds 0.65 electrons, and the two across it 0.66 each on average; Sn3's valence shell holds 1.29 s and 1.96 p electrons, of which the p orbital along the axis of Vzz holds 0.64 electrons, and the two across it 0.66 each on average. These counts move charge from anions to cations, so they compare only between sites with like neighbours, and to about 0.03 electron. In our tests an imbalance of under 0.2 electron followed the gradient poorly. In a few test crystals an s electron was worth about +3.6 mm/s of shift, and a p electron −0.4.", "The remaining notes are on the crystal's structure and ground state.", "Without a U, the gap in r²SCAN of a compound with moments on an open d shell can be several times too narrow."]}, "run_times": {"this_property": ["r²SCAN single point with electric field gradients (80 atoms, 50 k-points, spin-polarised): 21 min on 16 vCPUs (AMD EPYC).", "r²SCAN single point (80 atoms, 50 k-points, spin-polarised): 99 min on 16 vCPUs (Intel Xeon).", "Together these used 32 vCPU-hours."]}}